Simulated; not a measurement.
{"formula": "Zr3SiSe3", "space_group": "I4_132", "property": "relaxed structure and formation energy", "method": {"name": "r²SCAN", "program": "dft", "known_error": "On compounds other than oxides and halides in our tests, it missed measured formation enthalpies by 0.06 eV per atom and volumes by 1.6% on average. Its competing phases and elements may have used any of our builds. Put on one zero, their energies agreed within 0.13 meV per atom in nine of ten, but about one magnetic run in fifty ended in another state."}, "notes": ["A learned potential took the relaxation's first steps, and DFT finished it. No distortion of lower symmetry was looked for, except any that an order of spins or orbitals brings, so the crystal may be unstable against one.", "The hull is built from a list of measured and predicted phases of these elements, in the same method. Most of those were relaxed by a learned potential and then loosely by DFT, which in a few left the potential's cell as it was.", "In our tests the cohesive energies of 22 transition metals missed by 0.4 eV per atom on average, and a compound carries its elements' errors in proportion.", "The states at the Fermi level are averaged over about 0.1 eV.", "Our list of phases has no other structure of this formula, so none was compared."], "structure": {"cell": {"a": 10.788}, "sites": [["Zr", "24g", 0.125, 0.1195, 0.3695], ["Si", "8a", 0.125, 0.125, 0.125], ["Se", "24h", 0.125, 0.379, 0.871]], "relaxed_in": "r²SCAN", "before_relaxation": {"source": "a calculated one from the Alexandria database", "space_group": "I4_132", "cell": {"a": 10.802}, "sites": [["Zr", "24g", 0.125, 0.1199, 0.3699], ["Si", "8a", 0.125, 0.125, 0.125], ["Se", "24h", 0.125, 0.3805, 0.8695]]}}, "values": {"formation_energy_eV_per_atom": -1.387, "energy_above_hull_meV_per_atom": 29, "cohesive_energy_eV_per_atom": 5.58, "band_gap_eV": 0.0, "states_at_fermi_level_per_eV_per_atom": 0.37, "unenhanced_sommerfeld_coefficient_mJ_per_K2_per_mol_of_atoms": 0.87, "density_g_per_cm3": 5.7, "volume_Å3_per_atom": 22.42, "magnetic_order": "none", "dimensions_of_bonding": 3, "is_polar": false, "nearest_neighbours_Å": {"Zr–Si": 2.64, "Zr–Se": 2.74}, "neighbours": {"Zr": "2 Si at 2.64 Å, 4 Se (2 at 2.74 and 2 at 2.76 Å) and 7 Zr (1 at 3.65, 2 at 3.73 and 4 at 3.77 Å)", "Si": "6 Zr at 2.64 Å [octahedron]", "Se": "4 Zr (2 at 2.74 and 2 at 2.76 Å)"}, "shortest_distances_of_other_pairs_Å": {"Si–Si": 3.81}, "lowest_mixture_of_other_formulas": [{"formula": "Zr2Se3", "space_group": "Cc", "share_of_atoms": 0.714, "formation_energy_eV_per_atom": -1.59, "structure_is_by_analogy": true}, {"formula": "ZrSi", "space_group": "Cmcm", "share_of_atoms": 0.286, "formation_energy_eV_per_atom": -0.98, "structure_is_from": "the Materials Project"}], "energy_above_that_mixture_meV_per_atom": 29}, "notes_on_the_results": {"notes": ["Through its 4 Se, Zr shares edges with 2 Zr, and corners with 8 Zr (Zr–Se–Zr 86 to 176°). That count leaves out Si.", "The formation energy is relative to ω-Zr (lower in r²SCAN than its usual form), diamond Si and trigonal Se.", "No lower state came from starting with parallel spins."]}, "run_times": {"relaxation_and_ground_state": ["The learned potential PET-MAD, first guess at the structure, which DFT may not use (28 atoms): 13 s on 4 vCPUs (AMD EPYC).", "r²SCAN single point, 2 runs (28 atoms): 35 s (4×4×4 k-mesh, light settings) and 64 s (3×3×3 k-mesh, spin-polarised) on 4 vCPUs (Intel Xeon).", "r²SCAN single point, 3 runs (28 atoms): from 22 s (6×6×6 k-mesh) to 28 s (4×4×4 k-mesh, spin-polarised, light settings) on 16 vCPUs (Intel Xeon), summing to 74 s.", "r²SCAN relaxation (28 atoms, 4×4×4 k-mesh, 5 steps): 23 s on 16 vCPUs (Intel Xeon).", "r²SCAN single point with band energies (28 atoms, 5×5×5 k-mesh, bands at 32 k-points): 40 s on 16 vCPUs (Intel Xeon).", "Together these used 44 vCPU-minutes."]}}